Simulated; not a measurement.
{"material": "amorphous Co₆₀Fe₃₀B₁₀", "nominal_atomic_percent": {"B": 10.0, "Co": 60.0, "Fe": 30.0}, "how_its_cells_were_made": "The learned potential PET-OMat-S 1.0 cooled 4 melts of about 100 atoms (starting temperature 2700 to 3100 K) at 73 to 84 K/ps, with its pressure corrected to DFT's, to 45% of their starting temperature, and then to 300 K in a few ps. VASP, in r²SCAN at one k-point, with collinear spin from a ferromagnetic start, then relaxed each glass's atoms and volume at 0 K. So fast a quench leaves more disorder than a real glass has, and the composition may really crystallise or unmix.", "cell": "Number 4 of 4. One cell's values scatter about the glass's.", "atoms_in_the_cell": {"B": 10, "Co": 60, "Fe": 30}, "structure": {"method": "A learned potential's quench, relaxed in r²SCAN by VASP.", "cubic_cell_side_angstrom": 10.24, "positions_angstrom": {"B": [[7.19, 4.17, 3.86], [5.66, 5.93, 1.44], [1.17, 6.04, 2.5], [7.86, 8.38, 3.71], [8.45, 6.89, 1.05], [4.37, 4.52, 6.64], [2.52, 9.4, 5.9], [8.14, 3.95, 0.81], [6.24, 9.92, 9.12], [8.91, 1.7, 3.23]], "Co": [[0.26, 7.53, 1.49], [4.43, 6.4, 7.46], [8.5, 7.86, 5.58], [1.79, 3.55, 0.06], [4.94, 8.42, 8.67], [5.94, 3.95, 0.62], [3.14, 1.68, 3.31], [0.21, 1.38, 10.0], [9.95, 1.43, 5.07], [4.18, 0.12, 10.08], [9.44, 1.96, 7.6], [2.96, 5.68, 3.47], [2.76, 9.4, 7.94], [1.26, 3.08, 8.0], [1.48, 5.86, 0.25], [3.71, 5.57, 1.01], [2.53, 7.56, 1.9], [1.72, 0.04, 4.27], [9.73, 2.87, 1.35], [4.71, 7.19, 2.92], [8.63, 8.9, 1.91], [2.4, 1.47, 1.1], [7.33, 8.03, 9.81], [9.01, 5.92, 7.57], [9.78, 9.06, 10.14], [0.48, 9.09, 6.12], [6.85, 6.41, 4.2], [5.04, 10.05, 3.54], [2.36, 1.23, 8.9], [7.02, 1.44, 7.68], [1.61, 1.0, 6.57], [10.12, 3.86, 6.28], [8.03, 2.65, 9.59], [2.49, 7.39, 6.47], [6.77, 9.11, 7.33], [4.5, 8.83, 6.39], [0.68, 5.19, 4.32], [9.32, 3.67, 3.61], [4.49, 6.33, 5.19], [1.65, 2.77, 4.92], [3.39, 8.41, 4.32], [6.17, 4.62, 5.6], [0.69, 1.67, 2.88], [5.59, 4.1, 8.3], [7.79, 2.5, 5.18], [4.76, 0.69, 7.84], [7.5, 5.27, 2.1], [3.0, 7.15, 9.3], [6.14, 0.48, 5.62], [3.42, 9.69, 2.03], [6.13, 1.55, 9.91], [7.66, 5.3, 9.57], [7.35, 2.74, 2.33], [9.61, 6.69, 9.65], [5.6, 2.33, 3.98], [0.32, 10.18, 8.21], [5.33, 4.81, 3.12], [0.3, 6.67, 6.03], [8.25, 0.18, 9.13], [1.11, 5.49, 8.12]], "Fe": [[8.5, 0.1, 6.28], [8.5, 5.24, 5.32], [6.18, 8.46, 4.89], [9.21, 6.73, 3.32], [6.75, 6.59, 7.12], [1.56, 3.89, 2.49], [6.37, 9.78, 1.03], [0.97, 7.81, 8.37], [2.02, 9.26, 10.21], [0.82, 9.77, 1.96], [3.25, 4.76, 8.67], [2.32, 5.02, 6.12], [9.8, 5.18, 1.43], [4.66, 8.01, 0.73], [3.84, 3.68, 4.7], [1.2, 7.7, 4.01], [5.16, 1.5, 1.77], [7.29, 0.32, 3.5], [5.53, 2.61, 6.38], [6.78, 7.61, 2.08], [3.83, 3.44, 1.94], [9.81, 4.09, 9.33], [3.79, 0.87, 5.44], [3.34, 2.71, 7.11], [8.51, 0.82, 1.22], [5.46, 6.15, 9.56], [9.66, 9.5, 3.96], [8.89, 8.28, 7.87], [7.82, 3.84, 7.4], [4.07, 2.65, 9.73]]}}, "density": {"method": "The volume that VASP's r²SCAN gave after the learned potential's quench.", "known_error": "Against 31 measured amorphous metals it was 3% high on average, and its root-mean-square error in a change was 9%.", "g_per_cm3": 8.23}}